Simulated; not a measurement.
{"formula": "CaTaNbO6", "space_group": "P-31c", "property": "spin–orbit splittings at the band edges", "method": {"name": "r²SCAN with spin–orbit coupling", "program": "dft", "known_error": "In our tests on 11 semiconductors with no atom heavier than tellurium, r²SCAN's split-off energies were typically 5% under the measured ones (in Carrier and Wei, arXiv:cond-mat/0403409), while its gaps are usually too narrow, and its spin splittings have had only one test against measurement (Sakano et al., arXiv:1205.3005)."}, "notes": ["The bands, and so the gap, were made self-consistent with spin–orbit coupling, with no atom moved.", "The crystal has an inversion, which with time reversal keeps every level twofold, so no band's spins are split.", "Coordinates of k are in the reciprocal axes of the conventional cell.", "The remaining notes are on the crystal's structure and ground state.", "In a wide-gap oxide of Ti, V, Nb, Ta, Mo or W, the gap in r²SCAN is typically 0 to 15% below the measured edge of absorption, by our tests."], "values": {"r²SCAN_gap_without_the_coupling_eV": 4.31, "r²SCAN_gap_with_the_coupling_eV": 4.31, "valence_top_at": "near k = (0.42, 0, 0)", "conduction_bottom_at": "M", "valence_spin_splitting_meV": 0, "valence_spin_splitting_coefficient_α_eV_Å": 0, "conduction_spin_splitting_meV": 0, "conduction_spin_splitting_coefficient_α_eV_Å": 0}, "structure": {"cell": {"a": 5.276, "c": 9.912}, "sites": [["Ca", "2b", 0, 0, 0], ["Ta", "2c", "1/3", "2/3", 0.25], ["Nb", "2d", "2/3", "1/3", 0.25], ["O", "12i", 0.0004, 0.3699, 0.1415]], "relaxed_in": "r²SCAN", "starting_structure": "a calculated one from the Alexandria database"}, "ground_state": {"method": "r²SCAN", "program": "dft", "energy_above_hull_meV_per_atom": 47, "magnetic_order": "none"}, "notes_on_the_results": {"notes": ["Without the coupling, neither edge is a threefold level that lies clear of the other bands, so no split-off energy is given."]}, "run_times": {"this_property": ["r²SCAN+SOC single point with band energies (18 atoms, 48 k-points, with a search for the band edges over many further k-points): 13 s on 16 vCPUs (AMD EPYC)."]}}